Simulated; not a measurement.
{"formula": "Mg2RhSi3", "space_group": "P6_3/mmc", "property": "orbital make-up of the electronic states", "method": {"name": "r²SCAN, with Löwdin's projections of the states", "program": "our DFT code", "known_error": "In our tests on 61 crystals, our DFT code and VASP agreed within 0.05 eV on a centre and 1 point on a share nine times in ten, but another choice of orbitals often changes a share by 10 to 60% of itself, and typically moves a centre by 0.1 eV, or by 0.3 for an early metal's d and 0.7 for a metal's p."}, "notes": ["Our DFT code projects the states on free atoms' orbitals, made orthogonal by Löwdin's method, and our own script averages over energy, so counts and shares are approximate.", "A shell's centre is the mean energy of the middle 80% of its filled states, over all its element's atoms, and its marks are the means around their 10% and 90% points. Its count includes its share of the bonds, so a formally empty shell has one too.", "Energies are from the Fermi level, and states are counted down to −12 eV, or −17 for Si 3p. A shell may have gaps between its marks, so its centre is a mean and needn't be a level. Weight in a distant band can pull a mark far out, and the centre too.", "Densities of states are of both spins, and are converged to about 5%, except beside narrow peaks and in dips. Those at the Fermi level are averaged over about 0.1 eV, so beside a steep edge they take in its tail.", "The rest of the states lies in shells that aren't named, such as most elements' outer s, or in no orbital, as between the atoms. Most metals' empty p shells aren't projected on, so their neighbours' counts and shares take in part of that weight."], "structure": {"cell": {"a": 8.211, "c": 6.586}, "sites": [["Mg", "2b", 0, 0, 0.25], ["Mg", "6h", 0.474, 0.948, 0.25], ["Rh", "4f", "1/3", "2/3", 0.5326], ["Si", "12k", 0.1677, 0.3354, 0.5527]], "relaxed_in": "r²SCAN", "starting_structure": "a calculated one from the Open Quantum Materials Database"}, "values": {"filled_shells": {"Rh 4d": {"electrons_per_atom": 8.7, "centre_eV": -3.22, "lower_mark_eV": -5.2, "upper_mark_eV": -1.6}, "Si 3p": {"electrons_per_atom": 3.2, "centre_eV": -4.5, "lower_mark_eV": -8.7, "upper_mark_eV": -1.4}}, "states_at_the_fermi_level_per_eV_per_atom": 0.22, "mean_states_per_eV_per_atom_in_ranges_from_the_fermi_level": {"−1.5 to 0 eV": 0.26, "−0.3 to 0 eV": 0.13, "0 to 0.3 eV": 0.34, "0 to 1.5 eV": 0.4}, "shares_at_the_fermi_level_percent": {"Si 3p": 35, "Rh 4d": 26, "the rest": 39}, "states_at_the_fermi_level_per_eV_per_atom_of_its_element": {"Rh 4d": 0.34, "Si 3p": 0.15}}, "ground_state": {"method": "r²SCAN", "program": "our DFT code", "energy_above_hull_meV_per_atom": 124, "magnetic_order": "none"}, "notes_on_the_results": {"notes": ["Within 1.5 eV of the Fermi level the density of states, per eV and atom and averaged over about 0.1 eV, is highest (0.51) at +1.05 eV. Within 1.5 eV of the Fermi level it is lowest (0.12) at −0.20 eV."]}, "run_times": {"this_property": ["Our DFT code, r²SCAN single point with density of states (24 atoms, 150 k-points, 810-point k-mesh for the density of states): 40 s on 16 vCPUs (Intel Xeon)."]}}